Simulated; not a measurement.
{"material": "amorphous Si₅₇H₃₀N₁₃ at 2.088 g/cm³", "family": "covalent amorphous films", "design": {"base": "Si", "second": "H", "second_percent": 30, "third": "N", "third_percent": 13, "fourth": null, "fourth_percent": 0, "packing": 91}, "nominal_atomic_percent": {"H": 30.0, "N": 13.0, "Si": 57.0}, "method": "One cell of this glass, which learned potentials quenched from the melt and DFT then relaxed. One cell's values scatter about the glass's. Springs hindered gas molecules from forming while it was hot, and where there is Si they also hinder any O from bonding to C or H. The density is an input. So fast a quench leaves far more dangling bonds than a real film has, and the composition may really crystallise or unmix. VASP then calculated the cells in r²SCAN+rVV10 at one k-point, without spin. A cell counts as relaxed if no force is over 0.15 eV/Å. A learned potential proposes how the ions follow a strain or a field, and directions in which it slides are pinned. That can leave one cell's modulus a fifth too high. The moduli are Voigt's averages, an upper bound. Neighbours are counted within 0.4 Å of the sum of their covalent radii but not across four-membered rings, and their means are over the atoms other than hydrogen. The mean bond length averages each kind of bond's median, and leaves out bonds to hydrogen. The formation energy is from the elements' crystals and molecules, whose runs had their own cutoff and k-meshes, with no correction. The electrons' responses are plain r²SCAN's. The spectrum is of independent electrons on a finer mesh, with the empty bands raised by HSE06's shift. The index is at 633 nm, from ε∞ in a finite field, with that spectrum's dispersion. A defect's absorption can pull a cell's index below √ε∞.", "check_against_measurements": {"summary": "Against measurements on deposited films, at their measured densities, this method's mean error, and its root-mean-square error in a change, were: Young's modulus 15% high and 31% (9 cases, and 4 with no value); index 31% high and 76% (10 cases, and 7 with no value); dielectric constant κ 4% low and 23% (13 cases, and 1 with no value). Over amorphous materials of all sorts, they were 1% high and 2% for 50 bond lengths, and 1% high and 13% for 53 coordination numbers. The index did no better than predicting no change. No formation energy or thermal conductivity was compared.", "properties": {"Young's modulus": {"bar": "missed, with an error in a change of 31%, against a bar of 22% and 143% for predicting no change", "least_change_taken_as_resolved": "37%"}, "dielectric constant κ": {"bar": "missed, with an error in a change of 23%, against a bar of 15% and 40% for predicting no change", "least_change_taken_as_resolved": "27%"}, "mean bond length": {"bar": "missed, with an error in a change of 2.7% among films, against a bar of 2% and 22% for predicting no change", "least_change_taken_as_resolved": "4%"}, "mean coordination number": {"bar": "missed, with an error in a change of 13% (15% among films), against a bar of 10% and 69% for predicting no change", "least_change_taken_as_resolved": "17%"}}, "failed": {"refractive index": "an error in a change of 76%, against a bar of 3.5% and 18% for predicting no change"}}, "atoms_in_the_cell": {"H": 39, "N": 17, "Si": 74}, "density_g_per_cm3": 2.088, "youngs_modulus_gpa": 80.424, "mean_coordination": 3.813, "mean_bond_length_angstrom": 2.157, "formation_energy_ev_per_atom": -0.11, "pressure_gpa": 0.932, "static_dielectric_constant": 9.858, "refractive_index": 3.068, "bulk_modulus_gpa": 55.804, "shear_modulus_gpa": 31.919, "electronic_dielectric_constant": 7.785, "hse06_gap_between_levels_at_gamma_ev": 1.341, "failures": [], "structure_from_the_learned_potential": {"cubic_cell_side_angstrom": 12.328, "positions_angstrom": {"H": [[4.519, 2.182, 11.742], [4.668, 9.722, 8.856], [5.762, 5.799, 9.629], [5.668, 8.406, 6.37], [1.69, 4.651, 4.786], [7.312, 9.32, 6.764], [6.638, 0.309, 6.475], [2.999, 0.91, 7.153], [5.842, 4.056, 11.783], [1.157, 1.531, 8.799], [6.766, 7.937, 11.779], [5.457, 10.633, 6.94], [3.473, 2.909, 3.364], [1.455, 9.345, 6.426], [3.569, 0.487, 9.46], [2.275, 11.46, 7.069], [4.107, 4.362, 4.766], [0.727, 2.74, 7.081], [1.93, 9.067, 0.83], [0.128, 3.662, 3.758], [7.716, 10.857, 12.109], [2.508, 2.376, 5.507], [6.588, 3.359, 3.307], [3.605, 11.461, 0.022], [5.388, 3.408, 9.547], [8.848, 7.696, 0.794], [4.957, 1.008, 4.784], [8.05, 8.961, 10.536], [8.373, 9.077, 1.542], [2.545, 10.836, 4.904], [5.741, 7.796, 7.859], [1.754, 4.005, 2.757], [7.552, 8.637, 4.559], [1.575, 7.39, 7.571], [6.082, 3.113, 5.381], [5.741, 5.202, 2.926], [3.281, 8.719, 7.263], [0.58, 11.898, 5.233], [7.262, 12.275, 4.129]], "N": [[5.729, 7.743, 2.964], [3.318, 6.155, 2.712], [3.583, 6.192, 8.239], [4.819, 9.129, 0.745], [1.455, 1.247, 3.406], [3.753, 3.92, 1.068], [5.425, 7.569, 6.911], [4.449, 7.737, 10.594], [3.331, 8.911, 3.334], [5.472, 10.825, 2.879], [4.118, 0.623, 4.353], [2.365, 1.486, 0.7], [3.183, 6.758, 5.414], [5.12, 6.283, 0.597], [3.631, 5.047, 10.82], [2.85, 11.505, 2.394], [4.915, 1.112, 1.696]], "Si": [[8.037, 2.906, 0.651], [8.904, 4.824, 11.657], [0.48, 1.168, 10.068], [10.454, 0.335, 3.565], [1.938, 4.577, 10.913], [10.207, 11.955, 1.303], [10.4, 9.295, 6.117], [6.583, 6.236, 6.214], [8.624, 9.876, 9.515], [1.31, 2.361, 11.911], [11.894, 7.578, 12.023], [11.898, 2.171, 6.334], [0.901, 4.655, 8.806], [2.29, 10.299, 3.556], [8.556, 8.856, 7.44], [11.444, 10.783, 7.554], [0.055, 11.495, 0.67], [5.334, 7.775, 12.104], [7.347, 11.832, 9.384], [3.629, 7.339, 6.958], [4.374, 12.176, 2.821], [7.023, 7.333, 4.075], [2.476, 4.888, 1.85], [1.689, 9.67, 9.686], [9.994, 3.446, 6.068], [11.108, 3.975, 9.498], [2.976, 4.581, 7.736], [11.503, 7.199, 5.957], [8.747, 5.835, 3.613], [9.565, 2.473, 3.998], [10.919, 10.139, 9.71], [6.587, 0.979, 1.128], [4.64, 4.795, 12.195], [1.369, 10.379, 7.485], [9.742, 5.728, 5.748], [0.251, 7.237, 3.871], [10.843, 5.995, 2.551], [4.864, 9.206, 2.489], [7.978, 3.675, 2.882], [8.776, 1.158, 8.572], [6.279, 3.865, 6.648], [0.365, 11.328, 10.711], [10.699, 0.586, 7.502], [11.257, 4.387, 11.78], [3.955, 9.337, 10.111], [0.178, 0.812, 4.502], [7.071, 11.604, 2.805], [9.873, 6.667, 0.483], [11.672, 2.614, 0.816], [8.864, 10.285, 2.247], [4.733, 3.15, 8.242], [3.914, 2.177, 0.77], [2.889, 1.841, 4.183], [6.633, 11.781, 11.648], [8.301, 3.257, 7.694], [4.338, 6.224, 9.787], [5.005, 6.301, 2.312], [2.964, 5.0, 5.453], [0.458, 9.268, 1.017], [10.347, 10.332, 4.028], [2.687, 7.343, 3.808], [4.09, 0.936, 8.139], [11.269, 3.672, 2.869], [0.797, 5.694, 0.238], [10.537, 1.752, 10.032], [9.819, 1.51, 0.017], [1.695, 0.379, 1.87], [5.878, 11.923, 7.539], [12.188, 8.197, 9.814], [8.463, 6.537, 7.538], [0.095, 9.46, 3.283], [4.664, 10.513, 11.964], [8.959, 4.946, 9.225], [0.286, 6.782, 8.005]]}}, "structure_relaxed_by_dft": {"cubic_cell_side_angstrom": 12.328, "positions_angstrom": {"H": [[4.534, 2.165, 11.714], [4.666, 9.73, 8.848], [5.773, 5.824, 9.593], [5.715, 8.388, 6.402], [1.703, 4.65, 4.767], [7.368, 9.32, 6.772], [6.64, 0.266, 6.425], [3.021, 0.957, 7.067], [5.88, 4.046, 11.767], [1.112, 1.538, 8.83], [6.774, 7.944, 11.733], [5.428, 10.606, 6.969], [3.433, 2.912, 3.289], [1.491, 9.372, 6.453], [3.503, 0.476, 9.394], [2.296, 11.516, 7.101], [4.121, 4.34, 4.748], [0.668, 2.574, 7.262], [1.937, 9.085, 0.78], [0.106, 3.725, 3.866], [7.749, 10.861, 12.106], [2.507, 2.418, 5.465], [6.581, 3.407, 3.414], [3.63, 11.466, 0.018], [5.363, 3.378, 9.583], [8.848, 7.776, 0.791], [4.908, 0.964, 4.818], [8.068, 8.96, 10.563], [8.283, 9.15, 1.476], [2.583, 10.813, 4.9], [5.746, 7.755, 7.878], [1.735, 3.998, 2.701], [7.482, 8.659, 4.626], [1.566, 7.444, 7.577], [6.091, 3.047, 5.433], [5.782, 5.181, 2.886], [3.262, 8.72, 7.233], [0.692, 11.916, 5.25], [7.246, 12.324, 4.111]], "N": [[5.744, 7.737, 2.956], [3.346, 6.148, 2.683], [3.566, 6.191, 8.218], [4.845, 9.134, 0.727], [1.408, 1.264, 3.368], [3.761, 3.923, 1.034], [5.446, 7.544, 6.92], [4.425, 7.744, 10.577], [3.33, 8.904, 3.303], [5.471, 10.837, 2.851], [4.084, 0.639, 4.313], [2.362, 1.492, 0.68], [3.194, 6.75, 5.393], [5.131, 6.285, 0.568], [3.649, 5.043, 10.796], [2.824, 11.518, 2.377], [4.915, 1.114, 1.671]], "Si": [[8.07, 2.97, 0.756], [8.918, 4.856, 11.707], [0.421, 1.188, 10.094], [10.396, 0.259, 3.853], [1.944, 4.593, 10.908], [10.209, 12.026, 1.455], [10.458, 9.197, 6.134], [6.593, 6.186, 6.232], [8.619, 9.876, 9.529], [1.273, 2.377, 11.919], [11.899, 7.61, 12.017], [11.882, 2.073, 6.411], [0.893, 4.65, 8.799], [2.293, 10.302, 3.548], [8.592, 8.819, 7.462], [11.412, 10.853, 7.478], [12.325, 11.509, 0.69], [5.346, 7.779, 12.075], [7.383, 11.857, 9.349], [3.639, 7.341, 6.936], [4.361, 12.184, 2.798], [7.022, 7.343, 4.1], [2.481, 4.895, 1.816], [1.677, 9.728, 9.679], [10.02, 3.41, 6.127], [11.116, 3.98, 9.576], [2.957, 4.57, 7.72], [11.538, 7.119, 5.965], [8.771, 5.865, 3.668], [9.594, 2.478, 4.026], [10.907, 10.182, 9.641], [6.596, 0.994, 1.1], [4.668, 4.784, 12.167], [1.345, 10.45, 7.468], [9.751, 5.684, 5.808], [0.266, 7.224, 3.858], [10.84, 6.021, 2.563], [4.876, 9.208, 2.478], [7.974, 3.707, 2.984], [8.968, 1.062, 8.543], [6.316, 3.814, 6.689], [0.313, 11.348, 10.726], [10.294, 0.375, 6.728], [11.279, 4.418, 11.85], [3.943, 9.353, 10.098], [0.192, 0.814, 4.552], [7.077, 11.629, 2.797], [9.861, 6.736, 0.498], [11.692, 2.644, 0.898], [8.856, 10.286, 2.233], [4.731, 3.145, 8.261], [3.915, 2.175, 0.743], [2.859, 1.857, 4.137], [6.68, 11.792, 11.621], [8.327, 3.18, 7.757], [4.339, 6.228, 9.757], [5.032, 6.288, 2.286], [2.983, 4.987, 5.435], [0.472, 9.291, 1.009], [10.323, 10.208, 4.034], [2.696, 7.327, 3.777], [4.084, 0.928, 8.092], [11.288, 3.712, 2.917], [0.821, 5.726, 0.223], [10.479, 1.77, 10.151], [9.83, 1.545, 0.121], [1.661, 0.39, 1.844], [5.892, 11.909, 7.522], [12.199, 8.238, 9.808], [8.454, 6.502, 7.587], [0.097, 9.444, 3.274], [4.701, 10.529, 11.955], [8.976, 4.914, 9.257], [0.304, 6.788, 8.03]]}}, "run_times": ["melt and quenches on learned NEPs in LAMMPS, and an anneal on PET-MAD-S 1.6, 6 runs (126 to 130 atoms): 3,406 to 6,009 s each on 4 vCPUs (AMD EPYC, Intel Xeon).", "r²SCAN+rVV10 relaxation in VASP, 6 runs (126 to 130 atoms): 781 to 1,243 s each on 16 vCPUs (AMD EPYC).", "r²SCAN response to a field in VASP, 4 runs (126 to 130 atoms): 1,390 to 3,103 s each on 16 vCPUs (AMD EPYC, Intel Xeon).", "r²SCAN+rVV10 force constants in VASP, 4 runs (126 to 130 atoms): 647 to 1,317 s each on 16 vCPUs (AMD EPYC, Intel Xeon).", "r²SCAN+rVV10 elastic constants in VASP, 6 runs (126 to 130 atoms): 833 to 1,875 s each on 16 vCPUs (AMD EPYC, Intel Xeon).", "HSE06 levels in VASP, 4 runs (126 to 130 atoms): 123 to 176 s each on 16 vCPUs (AMD EPYC, Intel Xeon).", "r²SCAN optical spectrum in VASP, 4 runs (126 to 130 atoms): 391 to 1,211 s each on 16 vCPUs (AMD EPYC).", "r²SCAN response to a field in VASP (again, by damped steps, as the Born charges had missed their sum rule) (130 atoms): 8,927 s on 16 vCPUs (AMD EPYC)."]}